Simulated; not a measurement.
{"formula": "HgTe", "space_group": "P3_221", "property": "point defect", "of": {"defect": "I on Te's site"}, "method": {"name": "HSE06 supercell at one k-point, with the atoms held where r²SCAN+rVV10 left them after a search in PBEsol, and corrected for its size", "program": "VASP 6.6.1, with our DFT code for the band gap and the permittivities, and pydefect 0.10.1 for the correction", "known_error": "Twenty donors' levels were 0.13 eV from measured ones on average, but the eight deeper than 0.1 eV were 0.3 off and the worst 1.2."}, "notes": ["Charges from +1 to −1 were calculated, in a supercell of 54 atoms whose images lie 13.0 Å apart. There, at one mean-value k-point, away from Γ, VASP relaxed nine defect structures with PBEsol, and then, with r²SCAN+rVV10, the best at each charge that the defect held. A relaxation stops, often at its first step in the second functional, once it is predicted to gain under 4 meV more in the first or 8 meV in the second, and that gain is counted. One that runs out of steps may have up to 50 meV left. The size correction (after Kumagai and Oba) uses a static permittivity of 28 to 42 by axis.", "Only the nearest neighbours are listed, so longer bonds may be left out.", "A shallow level's depth isn't the hybrid's own, since the model takes its mass and permittivity from the study in r²SCAN.", "The remaining notes are on the crystal's structure and ground state.", "Without spin–orbit coupling, a narrow gap in r²SCAN+rVV10 of a compound of Sb, Te, Hg or Tl can be too wide as well as too narrow."], "structure": {"cell": {"a": 4.558, "c": 10.284}, "sites": [["Hg", "3a", 0.3374, 0, "2/3"], ["Te", "3b", 0.4695, 0, "1/6"]], "relaxed_in": "r²SCAN+rVV10", "starting_structure": "a calculated one from the Materials Project"}, "values": {"host_band_gap_eV": 0.95, "stable_charges": [1, 0], "transition_levels": [{"charges": "+1/0", "above_valence_band_eV": 0.95, "below_conduction_band_eV": 0.0, "kind": "shallow donor"}]}, "ground_state": {"method": "r²SCAN+rVV10", "program": "our DFT code", "energy_above_hull_meV_per_atom": 9, "magnetic_order": "none"}, "notes_on_the_results": {"notes": ["VASP then ran HSE06 on three of the defect's structures and on the perfect cell, with the atoms held. Those are the states that were stable in r²SCAN or might become so, and the hybrid hasn't tested any other charge. The valence-band top is the perfect cell's highest level, moved by r²SCAN's step from its k-point to the true top, and the gap of 1.0 eV is HSE06's by our DFT code. These values leave out spin–orbit coupling, which narrows the ground state's gap by 0.04 eV.", "As the Fermi level rises through the gap, the defect's charge goes from +1 to 0. (+1/0) is shallow: no deeper state of its electron was found, and a hydrogen-like model with a calculated band mass of 0.34 free-electron masses binds it by under 0.01 eV. No negative state was found to be stable in the gap (though the crossing (+1/−1) lies only 0.15 eV inside the conduction band).", "Counting from the valence-band top, the study from r²SCAN+rVV10's energies, in the same gap, has (+1/−1) at 0.93 eV.", "At a charge of +1, it has 4 Hg at 2.97 to 3.48 Å, where Te had 4 Hg at 2.73 to 3.19 Å, and lies 0.3 Å off the site.", "The remaining notes are on the crystal's structure and ground state.", "The crystal lies 9 meV per atom above another structure of this formula, a measured one (COD 1537778) in space group F-43m."]}, "run_times": {"this_property": ["Our DFT code, r²SCAN single point, 2 runs (6 atoms): 9 s (75 k-points) and 18 s (243 k-points) on 4 vCPUs (Intel Xeon Platinum 8488C).", "Our DFT code, r²SCAN single point with band energies, 3 runs (6 atoms, 144 k-points): from 12 s (bands at 18 k-points) to 29 s (bands at 113 k-points) on 4 vCPUs, summing to 59 s.", "Our DFT code, HSE06 single point with band energies (6 atoms, 108 k-points, bands at 4 k-points): 56 s on 16 vCPUs (AMD EPYC).", "Our DFT code, r²SCAN DFPT Γ-point phonons, permittivity and Born charges with their ground state (6 atoms, 144 k-points, 576-point k-mesh for the density and further k-points of its own for the field's response): 76 s on 16 vCPUs (AMD EPYC).", "pydefect, finite-size charge corrections, 10 runs: 2 to 3 s each on 4 vCPUs (AMD EPYC), summing to 25 s.", "Its runs, timed or not, include those on the perfect crystal, and the semilocal search for the defect's structures."]}}